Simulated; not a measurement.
{"formula": "Ba3Ga2SnSi", "space_group": "Imm2", "property": "plasma frequency and Fermi velocity", "method": {"name": "r²SCAN", "program": "The DFT code and BoltzTraP2 26.3.1", "known_error": "In our tests on 28 metals, its plasma frequencies missed the measured ones by 13% in the median and were mostly too high, most of all in the magnets Fe and FeSn, at 1.7 and 2.6 times the measured."}, "notes": ["BoltzTraP2 interpolated the bands from 484 irreducible k-points. The sums over the Fermi surface are at 300 K, without spin–orbit coupling. The plasma frequency is Drude's, unscreened. All electrons are taken to have one mean free path λ, which isn't calculated. Correlations that make electrons heavier are left out."], "values": {"plasma_frequency_eV": 2.12, "rms_fermi_velocity_1e5_m_per_s": 4.21, "resistivity_times_mean_free_path_1e-16_ohm_m2": 47.1, "lowest_plasma_frequency_eV": 0.73, "highest_plasma_frequency_eV": 2.93, "resistivity_times_mean_free_path_along_best_axis_1e-16_ohm_m2": 25.7, "resistivity_times_mean_free_path_along_worst_axis_1e-16_ohm_m2": 367}, "structure": {"cell": {"a": 4.429, "b": 5.159, "c": 20.131}, "sites": [["Ba", "2a", 0, 0, 0], ["Ba", "2a", 0, 0, 0.3642], ["Ba", "2b", 0, 0.5, 0.6756], ["Ga", "2b", 0, 0.5, 0.1134], ["Ga", "2b", 0, 0.5, 0.2354], ["Sn", "2a", 0, 0, 0.8126], ["Si", "2a", 0, 0, 0.5467]], "relaxed_in": "r²SCAN", "starting_structure": "a calculated one from the Open Quantum Materials Database"}, "ground_state": {"method": "r²SCAN", "program": "dft", "energy_above_hull_meV_per_atom": 23, "magnetic_order": "none"}, "notes_on_the_results": {"notes": ["The plasma frequency is 2.93 eV along a, 2.09 along b and 0.73 along c, with a root mean square of 2.12. On their own k-mesh, these sums have 0.32 states per eV and atom at the Fermi level.", "The resistivity times λ is 25.7 × 10⁻¹⁶ Ω m² along a, 45.3 along b and 367 along c, with a harmonic mean of 47.1."]}, "run_times": {"this_property": ["r²SCAN single point with band energies (7 atoms, 240 k-points, bands at 73 k-points): 30 s on 4 vCPUs (AMD EPYC).", "r²SCAN single point with band energies, 4 runs (7 atoms, 240 k-points): from 17 s (bands at 192 k-points) to 21 s (bands at 320 k-points) on 16 vCPUs (AMD EPYC), summing to 75 s.", "BoltzTraP2, band interpolation and Boltzmann transport, 3 runs (7 atoms, 3 bands): from 2 s (73 irreducible k-points) to 3 s (484 irreducible k-points) on 4 vCPUs (AMD EPYC), summing to 8 s.", "Together these used 23 vCPU-minutes."]}}